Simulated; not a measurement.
{"formula": "Ba3CaF8", "space_group": "I4/mmm", "property": "lattice thermal conductivity", "of": {"temperature_K": 300}, "method": {"name": "the phonons' Boltzmann equation with three-phonon, four-phonon and isotope scattering, and wave-like tunnelling between branches, on forces from r²SCAN", "program": "The DFT code, phono3py 4.13 and FourPhonon 1.3, with our own scripts for the force constants", "known_error": "In our test of r²SCAN near 300 K on 7 crystals with such strongly damped phonons, it was typically a factor of 1.4 from the measured value, and mostly too low."}, "notes": ["Ba and Ca are ordered here on sites with like surroundings, over which a real sample may mix them at random. The conductivity is the ordered model's. Scattering by disorder is left out, so the disordered alloy's may be several times lower, above all where it mixes unlike masses.", "The conductivity is a mean over directions, for the perfect lattice as it is at 0 K, whether or not that survives to this temperature.", "The force constants were fitted to the forces in 76 randomly displaced supercells, with Born charges found by perturbation theory with r²SCAN.", "The strongest bonds set the cubic forces' share, which says little of a loosely held atom.", "The carriers' medians are weighted by the heat that each mode carries, and that of the free path needn't be the product of the other two. These medians follow whichever modes still carry the heat, so more scattering can raise them.", "Branches are counted from the lowest at each wavevector.", "The phonons' mesh has 810 wavevectors, and a listed mode's share of the heat is that of all its equivalent wavevectors together. The modes nearest Γ also stand for the longer waves that the mesh misses, so their shares, and those of the lowest frequencies, depend on the mesh.", "Tunnelling between branches is in the conductivity, and is left out of the shares of the heat and of the medians.", "An element's sites are numbered in the order in which the structure lists them.", "Wavevectors q are in the reciprocal axes of the conventional cell.", "The remaining notes are on the crystal's structure and ground state.", "The gap of a halide in r²SCAN is typically 25 to 35% too narrow, by our tests."], "caution": "Some of these results are doubtful; see the notes after them.", "values": {"conductivity_W_per_m_K": 2.4, "conductivity_by_axis_W_per_m_K": {"a": 2.5, "b": 2.5, "c": 2.3}, "isotopically_pure_conductivity_W_per_m_K": 2.4, "conductivity_in_100_nm_grains_W_per_m_K": 1.7, "conductivity_by_axis_within_one_100_nm_grain_W_per_m_K": {"a": 1.7, "b": 1.7, "c": 1.6}, "frequency_below_which_heat_is_carried_in_100_nm_grains_cm-1": {"50%": 55, "90%": 133}, "percent_of_heat_by_the_lowest_three_branches_in_100_nm_grains": 73, "lattice_thermal_diffusivity_mm2_per_s": 1.1, "isochoric_heat_capacity_MJ_per_m3_K": 2.11, "heat_carriers": {"median_free_path_nm": 28, "median_speed_km_per_s": 2.3, "median_lifetime_ps": 11, "percent_of_heat_capacity_that_carries_half_the_heat": 0.52}, "frequency_below_which_heat_is_carried_cm-1": {"50%": 40, "90%": 108}, "percent_of_heat_by_frequency_cm-1": {"0 to 40": 48, "40 to 60": 22, "60 to 80": 11, "80 to 100": 7, "100 to 120": 4, "120 to 140": 2, "140 to 160": 0, "160 to 180": 1, "over 180": 5}, "percent_of_heat_by_branch": {"1": 16, "2": 34, "3": 32, "4": 2, "5": 2, "6": 2, "7 to 36": 11}, "modes_that_carry_the_most_heat": [{"branch": 3, "at": "q = (1/9, 0, 0)", "equivalent_wavevectors": 4, "frequency_cm-1": 29, "speed_km_per_s": 4.7, "lifetime_ps": 54, "percent_of_heat": 10.0}, {"branch": 2, "at": "q = (1/9, 0, 1/5)", "equivalent_wavevectors": 8, "frequency_cm-1": 21, "speed_km_per_s": 2.5, "lifetime_ps": 96, "percent_of_heat": 8.1}, {"branch": 2, "at": "q = (1/9, 1/9, 0)", "equivalent_wavevectors": 4, "frequency_cm-1": 22, "speed_km_per_s": 2.4, "lifetime_ps": 100, "percent_of_heat": 4.5}, {"branch": 3, "at": "q = (0, 0, 1/5)", "equivalent_wavevectors": 2, "frequency_cm-1": 26, "speed_km_per_s": 4.7, "lifetime_ps": 50, "percent_of_heat": 4.1}, {"branch": 3, "at": "q = (1/9, 0, 1/5)", "equivalent_wavevectors": 8, "frequency_cm-1": 38, "speed_km_per_s": 4.5, "lifetime_ps": 14, "percent_of_heat": 3.9}, {"branch": 2, "at": "q = (1/9, 1/9, 1/5)", "equivalent_wavevectors": 8, "frequency_cm-1": 25, "speed_km_per_s": 2.3, "lifetime_ps": 31, "percent_of_heat": 2.1}, {"branch": 3, "at": "q = (1/9, 1/9, 0)", "equivalent_wavevectors": 4, "frequency_cm-1": 40, "speed_km_per_s": 4.5, "lifetime_ps": 11, "percent_of_heat": 1.6}, {"branch": 1, "at": "q = (1/9, 1/9, 1/5)", "equivalent_wavevectors": 8, "frequency_cm-1": 25, "speed_km_per_s": 2.3, "lifetime_ps": 24, "percent_of_heat": 1.6}], "heat_capacity_weighted_anharmonic_linewidth_percent_of_frequency": 4.9, "cubic_forces_at_classical_thermal_displacements_percent_of_harmonic": 22, "four_phonon_percent_of_heat_carrying_phonons_scattering": 9, "tunnelling_percent_of_conductivity": 12}, "structure": {"cell": {"a": 6.019, "c": 11.979}, "sites": [["Ba", "2a", 0, 0, 0], ["Ba", "4d", 0, 0.5, 0.25], ["Ca", "2b", 0, 0, 0.5], ["F", "16m", 0.2343, 0.2343, 0.382]], "relaxed_in": "r²SCAN", "starting_structure": "a calculated one from the Alexandria database"}, "ground_state": {"method": "r²SCAN", "program": "dft", "energy_above_hull_meV_per_atom": 38, "magnetic_order": "none"}, "notes_on_the_results": {"notes": ["The conductivity would be 9% higher without four-phonon scattering, and unchanged in the relaxation-time approximation.", "Our own correction for the longest sound waves, which phono3py's mesh samples poorly, gives 14% of the conductivity.", "The grains' walls are taken to scatter every phonon. The conductivity in grains includes 0.29 W/(m K) of tunnelling, which was calculated again with the walls' scattering added to the modes' widths. The values by axis within one grain include tunnelling.", "Tunnelling isn't calculated again for the mean values without four-phonon scattering and with one isotope of each element, but is held at 0.29 W/(m K).", "By the fitted force constants, the lowest optical mode at Γ is 101 cm⁻¹, with 51% of its kinetic energy on F and 49% on Ba (49% on Ba2); and the lowest mode of the waves that double the cell, at the zone-boundary point q = (0, 0, 1), is 57 cm⁻¹, moving the atoms mostly perpendicular to c, with 79% of its kinetic energy on Ba (79% on Ba2) and 21% on F. A mode can be low because its atoms are heavy, so these shares needn't show which atom is held most loosely.", "At 300 K its phonons are strongly damped. Heat then also shifts their frequencies, which is left out, and can change the value by a third or more.", "A separate calculation of its harmonic spectrum, by frozen waves, found no imaginary mode at its own wavevectors."]}, "run_times": {"this_property": ["Drawing of randomly displaced supercells: 1 s on 4 vCPUs (AMD EPYC).", "r²SCAN single point, 56 runs: from 4 s (60 atoms, 4 k-points) to 14 s (60 atoms, 9 k-points) on 16 vCPUs (AMD EPYC), summing to 7.0 min.", "r²SCAN single point, 24 runs: from 6 s (36 atoms, 4 k-points) to 17 s (48 atoms, 4 k-points) on 4 vCPUs (AMD EPYC), summing to 5.1 min.", "r²SCAN DFPT permittivity and Born charges with their ground state (12 atoms, 75 k-points, further k-points of its own for the field's response): 10 s on 16 vCPUs (AMD EPYC).", "phono3py and FourPhonon, phonon Boltzmann transport with three-phonon scattering and randomly sampled four-phonon processes, after a fit of force constants to given forces (12 atoms, 810 three-phonon q-points): 3.0 min on 16 vCPUs (AMD EPYC).", "Together these used 3.0 vCPU-hours."]}}